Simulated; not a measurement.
{"formula": "Co2As2O7", "space_group": "C2/m", "property": "a calculation that gave no result", "of": {"calculation": "the vibrations' shifts with pressure"}, "method": {"name": "the vibrations' shifts with pressure, for the crystal as relaxed in r²SCAN+U (U = 2.3 eV on Co)", "program": "dft"}, "notes": ["The remaining notes are on the crystal's structure and ground state.", "A real form can lie above another if it is made at high pressure or temperature. DFT can also misrank two forms, as r²SCAN puts rutile above anatase, and hcp Co above bcc.", "In our tests on oxides, the gap in r²SCAN with a U missed measured ones by 0.5 eV on average, and was about as often too wide as too narrow.", "r²SCAN+U can choose the wrong magnetic order, or give one to a crystal that really has none."], "caution": "The crystal's structure or ground state is in some doubt; see the notes after the results.", "structure": {"cell": {"a": 6.603, "b": 8.509, "c": 4.791, "beta": 102.37}, "sites": [["Co", "4g", 0, 0.3079, 0], ["As", "4i", 0.235, 0, 0.4045], ["O", "2c", 0, 0, 0.5], ["O", "4i", 0.399, 0, 0.726], ["O", "8j", 0.2371, 0.1649, 0.2132]], "relaxed_in": "r²SCAN+U (U = 2.3 eV on Co)", "starting_structure": "a calculated one from the Materials Project"}, "ground_state": {"method": "r²SCAN+U", "program": "dft", "energy_above_hull_meV_per_atom": 22, "magnetic_order": "antiferromagnetic"}, "notes_on_the_results": {"notes": ["The force constants of the relaxed, squeezed and stretched cells couldn't all be had. The electrons, or their response, did not reach self-consistency.", "The remaining notes are on the crystal's structure and ground state.", "Another structure of this formula, a measured one (COD 2104872) in space group P-1, lies 8 meV per atom below the crystal."]}, "run_times": {"this_calculation": ["r²SCAN+U relaxation in a fixed cell, 7 runs (22 atoms, 144 k-points, spin-polarised): from 24 s (2 steps) to 54 s (5 steps) on 16 vCPUs, summing to 4.4 min.", "r²SCAN+U finite-difference Γ-point phonons with their ground state, with its SCF unconverged, 2 runs (22 atoms, 75 k-points, spin-polarised): 15 to 26 min each on 16 vCPUs (AMD EPYC).", "Together these used 12 vCPU-hours."]}}